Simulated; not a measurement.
{"molecule": "RuF6", "what": "How ruthenium hexafluoride ionises, takes up an electron and breaks into ions, in the gas", "formula": "F6Ru", "about": "Each species is calculated as one molecule in vacuum, in its lowest form found. Molecules are chosen to fill series, and some have never been made.", "series": ["The ions of MF6, in the gas", "The ions of RuFₙ, in the gas", "Ions by the loss of F from MF6, in the gas", "Ions by the loss of F from RuFₙ, in the gas"], "method": {"program": "PySCF 2.15.1, with density fitting. Our own code converges most of its orbitals, by direct minimisation, moves the atoms, and does some of its sums in a faster order.", "structures": "Relaxed in ωB97X-D3(BJ) and def2-TZVP (def2-SVP on C and H past 12 atoms), with core potentials beyond Kr, and with diffuse s and p functions for an anion. Differences of its forces gave the harmonic vibrations. Hirshfeld's charges and spins rest on spherical, spin-restricted Hartree–Fock atoms in their ground configurations, with fractional fillings.", "search": "A neutral's shapes, conformers and spins were searched with the learned potential OrbMol-v2, and then with DFT. Each ion was relaxed in its likely spins, first in def2-SVP, from the neutral's structure, from forms that the potential proposed and, with up to 8 atoms, from stretched and bent ones. It's the lowest form that any start reached, even if its bonds changed. Other isomers weren't searched for, and may lie lower.", "energies": "Differences of single points on those structures, with all electrons and scalar relativity (X2C), in x2c-TZVPPall with diffuse s, p and d functions (on H, x2c-TZVPall with a diffuse s). Each electronic state is the lowest found in ωB97X-D3(BJ), and the other methods start from it. Open shells are unrestricted, and so is a singlet where that was found to lower it. The main method is ωB97M-V, whose VV10 term is added after convergence, and B2GP-PLYP is a double hybrid. Each species has the spin that is lowest in ωB97M-V, unless all three other functionals put another lower. PBE0, and r²SCAN more so, tend to spread a hole or an extra electron too widely, which makes such ions too stable. An anion counts only if it holds its electron, in ωB97M-V and at its own structure, since the energy of one that doesn't depends on the basis.", "shared_terms": "Every method's value includes the same spin–orbit shift, from two-component X2C with Boettger's screening, in a split-valence basis, with 30% exact and 70% non-collinear Slater exchange, whose spin part is scaled where a transition metal's spin would otherwise change. In tests that scaling itself lowered a state by up to 0.14 eV (2% of an ionisation energy), and which states had it isn't recorded. The shift can also miss much of a degenerate level's lowering, which matters most in small radicals of heavy metals. Adiabatic values and thresholds are for 0 K, with the same unscaled zero-point energies. Vertical ones have none. An affinity is positive where the anion lies below the neutral.", "neutrals_whose_search_was_refined_in_PBE0-D3(BJ)_in_dft": ["RuF6", "RuF5"]}, "checks_against_measurements": ["On 24 measured vertical ionisation energies of transition metals' compounds (d⁰ and d¹⁰ halides and oxides, metallocenes and two carbonyls), ωB97M-V is off by a mean of 0.22 eV (2.3%), which passes the limit of 5% that was set beforehand, as do its trends. It had no case like this one, so this counts as unchecked.", "On 23 measured adiabatic ionisation energies of transition metals' compounds (small oxides, carbonyls, Cp compounds and three monofluorides), ωB97M-V is off by a mean of 0.22 eV (2.9%), which passes the limit of 5% that was set beforehand, as do its trends. It had no case like this one, so this counts as unchecked.", "On 36 measured adiabatic electron affinities of transition metals' compounds (mostly oxides and carbonyls, with only two halides), ωB97M-V is off by a mean of 0.20 eV (9.8%), which passes the limit of 12% that was set beforehand, as do its trends. It had no case like this one, so this counts as unchecked.", "On 14 measured vertical detachment energies (two thirds of them of metal halides' closed-shell anions), ωB97M-V is off by a mean of 0.13 eV (2.7%), but that is too few to judge. It gave no value for 1 more. Its mean signed error is -2.0%, and its largest is 0.22 eV. Its differences between related molecules are 17% off, and 5 of the 5 that are clearly not zero have the right sign. The other methods' mean errors are PBE0-D3(BJ) 11.1% on 14, r²SCAN-D4 15.0% on 14, B2GP-PLYP-D3(BJ) 5.4% on 14, CCSD(T) 1.2% on 14.", "On 16 measured thresholds of dissociative ionisation (of halomethanes, three hydrides and three carbonyls), ωB97M-V is off by a mean of 0.25 eV (2.1%), which passes the limit of 3% that was set beforehand, as do its trends. It had no case like this one, so this counts as unchecked.", "Vertical affinities and the other thresholds have no check of their own."], "check_of_the_search": "120 of these molecules, of up to 25 atoms, were drawn at random and calculated again from other starts, with twice the search. Of 63 main-group ones, 59 kept their ionisation energies and adiabatic affinity within 0.05 eV (about 0.5% of an ionisation energy), and in 1 a value changed by over 0.2 eV or only one search found the ion. Of 57 with a transition metal, 54 kept their ionisation energies and adiabatic affinity within 0.05 eV (about 0.5% of an ionisation energy), and in none a value changed by over 0.2 eV or only one search found the ion.", "check_in_a_second_code": "Psi4 1.11 repeated ωB97M-V's single points for 56 small molecules drawn at random, from its own first guess and with no search for the electronic state. Of 99 adiabatic ionisation energies and affinities, 88 agree within 0.02 eV (about 0.2% of an ionisation energy, or 1% of an affinity), and 9 differ by over 0.1 eV. In 8 of those Psi4's total energies are the higher, as they would be if it stopped in a higher state. The median difference is 0.3 meV. ", "doubts": ["Some of these results are doubtful; see the notes after them."], "ionisation": {"vertical_ionisation_energy": {"eV": {"ωB97M-V": 13.7, "PBE0-D3(BJ)": 13.35, "r²SCAN-D4": 12.56, "B2GP-PLYP-D3(BJ)": 14.31}, "agreement": "They agree on its sign, and span 1.75 eV (13% of ωB97M-V's).", "of_which_eV": {"spin–orbit": 0.0}}, "adiabatic_ionisation_energy": {"eV": {"ωB97M-V": 13.74, "PBE0-D3(BJ)": 13.71, "r²SCAN-D4": 13.89, "B2GP-PLYP-D3(BJ)": 13.81}, "agreement": "They agree on its sign, and span 0.18 eV (1% of ωB97M-V's).", "of_which_eV": {"zero-point": -0.03, "spin–orbit": 0.05}}, "the_ion's_relaxation_from_the_neutral's_structure_in_ωB97M-V_eV": 0.02, "the_orbital_that_is_emptied_in_ωB97M-V": {"percent_on": {"F 2p": 51, "Ru 4d": 46}, "rms_radius_Å": 1.4, "without_that_electron_it_is_a": "doublet"}}, "attachment": {"vertical_electron_affinity": {"eV": {"ωB97M-V": 6.62, "PBE0-D3(BJ)": 6.32, "r²SCAN-D4": 5.66, "B2GP-PLYP-D3(BJ)": 6.12}, "agreement": "They agree on its sign, and span 0.96 eV (15% of ωB97M-V's).", "of_which_eV": {"spin–orbit": -0.05}}, "adiabatic_electron_affinity": {"eV": {"ωB97M-V": 6.97, "PBE0-D3(BJ)": 6.66, "r²SCAN-D4": 6.12, "B2GP-PLYP-D3(BJ)": 6.5}, "agreement": "They agree on its sign, and span 0.85 eV (12% of ωB97M-V's).", "of_which_eV": {"zero-point": 0.02, "spin–orbit": -0.05}}, "anion's_vertical_detachment_energy": {"eV": {"ωB97M-V": 7.24, "PBE0-D3(BJ)": 6.88, "r²SCAN-D4": 6.14, "B2GP-PLYP-D3(BJ)": 6.54}, "agreement": "They agree on its sign, and span 1.10 eV (15% of ωB97M-V's).", "of_which_eV": {"spin–orbit": -0.06}}, "the_ion's_relaxation_from_the_neutral's_structure_in_ωB97M-V_eV": -0.33, "the_extra_electron's_orbital_in_the_relaxed_anion_in_ωB97M-V": {"percent_on": {"Ru 4d": 51, "F 2p": 46}, "rms_radius_Å": 1.4, "without_that_electron_it_is_a": "triplet"}}, "breaking": {"a_threshold_is": "The least energy that an electron has to bring, for two parts at rest in their lowest forms. An ion can appear later than that, since no barrier or rate of breaking is calculated, and attachment happens only at the molecule's resonances, which aren't calculated either. A negative threshold means that the step gives out energy. To break a bond into neutrals or an ion pair, an electron usually has to excite the molecule first, which can take several eV more than the energy given. Only the breaks that are listed were calculated, and another, such as one within a ligand or the loss of H2 or HX, may need less.", "breaks": [{"parts": [{"species": "RuF5", "name": "ruthenium pentafluoride", "spins": {"RuF5": "quartet", "RuF5⁺": "triplet", "RuF5⁻": "quintet"}, "in_ωB97M-V_eV": {"adiabatic ionisation energy": 12.34, "adiabatic electron affinity": 4.8}}, {"species": "F", "name": "fluorine atom", "spins": {"F": "doublet", "F⁺": "triplet", "F⁻": "singlet"}, "in_ωB97M-V_eV": {"adiabatic ionisation energy": 17.43, "adiabatic electron affinity": 3.34}}], "thresholds": [{"bond dissociation energy at 0 K": "RuF6 → RuF5 + F", "eV": {"ωB97M-V": 1.54, "PBE0-D3(BJ)": 1.7, "r²SCAN-D4": 2.4, "B2GP-PLYP-D3(BJ)": 1.95}, "agreement": "They agree on its sign, and span 0.86 eV (56% of ωB97M-V's).", "of_which_eV": {"zero-point": -0.08, "spin–orbit": 0.05}}, {"dissociative ionisation": "e⁻ + RuF6 → RuF5⁺ + F + 2 e⁻", "eV": {"ωB97M-V": 13.89, "PBE0-D3(BJ)": 13.84, "r²SCAN-D4": 14.11, "B2GP-PLYP-D3(BJ)": 13.92}, "agreement": "They agree on its sign, and span 0.27 eV (2% of ωB97M-V's).", "of_which_eV": {"zero-point": -0.05, "spin–orbit": 0.04}, "dissociation_energy_of_RuF6⁺_into_these_in_ωB97M-V_eV": 0.15}, {"dissociative ionisation": "e⁻ + RuF6 → RuF5 + F⁺ + 2 e⁻", "eV": {"ωB97M-V": 18.97, "PBE0-D3(BJ)": 19.13, "r²SCAN-D4": 19.92, "B2GP-PLYP-D3(BJ)": 19.32}, "agreement": "They agree on its sign, and span 0.95 eV (5% of ωB97M-V's).", "of_which_eV": {"zero-point": -0.08, "spin–orbit": 0.05}, "dissociation_energy_of_RuF6⁺_into_these_in_ωB97M-V_eV": 5.23}, {"dissociative attachment": "e⁻ + RuF6 → RuF5⁻ + F", "eV": {"ωB97M-V": -3.26, "PBE0-D3(BJ)": -2.86, "r²SCAN-D4": -1.83, "B2GP-PLYP-D3(BJ)": -2.68}, "agreement": "They agree on its sign, and span 1.43 eV (44% of ωB97M-V's).", "of_which_eV": {"zero-point": -0.13, "spin–orbit": 0.03}, "dissociation_energy_of_RuF6⁻_into_these_in_ωB97M-V_eV": 3.72}, {"dissociative attachment": "e⁻ + RuF6 → RuF5 + F⁻", "eV": {"ωB97M-V": -1.79, "PBE0-D3(BJ)": -1.52, "r²SCAN-D4": -0.89, "B2GP-PLYP-D3(BJ)": -1.41}, "agreement": "They agree on its sign, and span 0.90 eV (50% of ωB97M-V's).", "of_which_eV": {"zero-point": -0.08, "spin–orbit": 0.05}, "dissociation_energy_of_RuF6⁻_into_these_in_ωB97M-V_eV": 5.18}, {"ion pair": "e⁻ + RuF6 → RuF5⁺ + F⁻ + e⁻", "eV": {"ωB97M-V": 10.55, "PBE0-D3(BJ)": 10.62, "r²SCAN-D4": 10.83, "B2GP-PLYP-D3(BJ)": 10.57}, "agreement": "They agree on its sign, and span 0.28 eV (3% of ωB97M-V's).", "of_which_eV": {"zero-point": -0.05, "spin–orbit": 0.05}}]}], "notes": ["In ωB97M-V the lowest dissociative ionisation here is e⁻ + RuF6 → RuF5⁺ + F + 2 e⁻, at 13.89 eV. It's the lowest in the other methods too.", "In ωB97M-V the lowest dissociative attachment here is e⁻ + RuF6 → RuF5⁻ + F, at -3.26 eV. It's the lowest in the other methods too."]}, "structures": [{"species": "RuF6", "spin": "triplet", "⟨S²⟩_in_ωB97M-V": 2.01, "spins_relaxed": ["singlet", "triplet"], "electronic_energies_of_other_low_spins_over_this_one_eV": {"singlet": {"ωB97M-V": 0.31, "PBE0-D3(BJ)": 0.3, "r²SCAN-D4": 0.3, "B2GP-PLYP-D3(BJ)": 0.31, "note": "This is a mixture of spins (⟨S²⟩ is 1.00 in ωB97M-V), so the pure singlet's gap may differ much. It's probably about twice as large."}}, "in_ωB97X-D3(BJ)": {"parts": [{"part": "Ru", "count": 1, "Hirshfeld_charge_e": 1.05, "Hirshfeld_spin": 1.36}, {"part": "F", "count": 4, "distances_Å": {"Ru–F": 1.794}, "Hirshfeld_charge_e": -0.16, "Hirshfeld_spin": 0.06}, {"part": "F", "count": 2, "distances_Å": {"Ru–F": 1.826}, "Hirshfeld_charge_e": -0.21, "Hirshfeld_spin": 0.2}], "angles_degrees": {"F–Ru–F": [90, 180]}, "zero_point_energy_eV": 0.4, "harmonic_wavenumbers_cm⁻¹": "150 151 196 199 222 274 275 329 344 647 654 740 745 763 764", "atoms_Å": "Ru 0.000 0.000 0.000; F -1.225 -1.255 -0.381; F 1.212 -0.850 -1.070; F 1.223 1.256 0.382; F -1.212 0.849 1.070; F 0.559 -0.971 1.402; F -0.560 0.973 -1.400"}}, {"species": "RuF6⁺", "spin": "quartet", "⟨S²⟩_in_ωB97M-V": 3.76, "spins_relaxed": ["doublet", "quartet"], "electronic_energies_of_other_low_spins_over_this_one_eV": {"doublet": {"ωB97M-V": 0.0, "PBE0-D3(BJ)": 0.0, "r²SCAN-D4": 0.0, "B2GP-PLYP-D3(BJ)": 0.0, "note": "This is a mixture of spins (⟨S²⟩ is 1.76 in ωB97M-V), so the pure doublet's gap may differ much."}}, "starts_relaxed": {"by the learned potential": 30, "by DFT": 13}, "in_ωB97X-D3(BJ)": {"parts": [{"part": "Ru", "count": 1, "Hirshfeld_charge_e": 1.18, "Hirshfeld_spin": 1.28}, {"part": "F", "count": 2, "distances_Å": {"Ru–F": 1.801}, "Hirshfeld_charge_e": -0.11, "Hirshfeld_spin": 0.3}, {"part": "F", "count": 1, "distances_Å": {"Ru–F": 2.67}, "Hirshfeld_charge_e": 0.12, "Hirshfeld_spin": 0.99}, {"part": "F", "count": 1, "distances_Å": {"Ru–F": 1.729}, "Hirshfeld_charge_e": 0.0, "Hirshfeld_spin": 0.04}, {"part": "F", "count": 2, "distances_Å": {"Ru–F": 1.744}, "Hirshfeld_charge_e": -0.04, "Hirshfeld_spin": 0.05}], "angles_degrees": {"F–Ru–F": [67, 88, 89, 90, 91, 113, 134, 177, 179]}, "zero_point_energy_eV": 0.37, "harmonic_wavenumbers_cm⁻¹": "50 57 138 192 199 247 265 276 287 293 710 781 793 832 843", "atoms_Å": "Ru 0.000 0.000 0.000; F -1.178 -1.298 -0.414; F 1.759 -1.095 -1.684; F 1.233 1.262 0.358; F -1.123 0.726 1.096; F 1.018 -1.190 0.766; F -0.141 0.620 -1.623"}}, {"species": "RuF6⁻", "spin": "quartet", "⟨S²⟩_in_ωB97M-V": 3.76, "spins_relaxed": ["doublet", "quartet"], "starts_relaxed": {"by the learned potential": 30, "by DFT": 11}, "in_ωB97X-D3(BJ)": {"parts": [{"part": "Ru", "count": 1, "Hirshfeld_charge_e": 0.85, "Hirshfeld_spin": 2.22}, {"part": "F", "count": 6, "distances_Å": {"Ru–F": 1.858}, "Hirshfeld_charge_e": -0.31, "Hirshfeld_spin": 0.13}], "angles_degrees": {"F–Ru–F": [90, 180]}, "zero_point_energy_eV": 0.377, "harmonic_wavenumbers_cm⁻¹": "198 199 200 265 268 269 286 287 289 580 580 660 661 662 672", "atoms_Å": "Ru 0.000 0.000 0.000; F 0.023 -1.625 -0.900; F -1.489 0.521 -0.982; F -0.024 1.624 0.902; F 1.489 -0.524 0.980; F 1.111 0.738 -1.294; F -1.111 -0.734 1.297"}}], "notes_on_the_results": {"doubts": ["ωB97M-V lies 0.40 eV outside the other functionals' range for e⁻ + RuF6 → RuF5⁻ + F (and over 0.3 eV for the adiabatic electron affinity and the anion's vertical detachment energy), so the main value is unsure. In smaller compounds of transition metals where it did so, CCSD(T) usually lay towards the others.", "The double hybrid lies 0.61 eV outside the other functionals' range for the vertical ionisation energy. Either side may be wrong, as where one determinant describes a species badly.", "The doublet of RuF6⁺ lies too close to its quartet to be sure of its spin.", "The triplet of RuF5⁻ lies too close to its quintet to be sure of its spin.", "In the reference determinant of B2GP-PLYP-D3(BJ), RuF6⁺ at the neutral's structure is a mixture of spins (⟨S²⟩ is 1.66, against 0.75 for a pure doublet), which makes B2GP-PLYP-D3(BJ) less sure.", "In B2GP-PLYP-D3(BJ), RuF6⁺ at the neutral's structure slid away from the electronic state that it started in.", "With the spin–orbit shift, which the relaxation lacks, the relaxed RuF6⁺ is 0.07 eV higher than at the neutral's structure, so it may not be the lowest form.", "In PBE0-D3(BJ) and r²SCAN-D4 the adiabatic ionisation energy is above the vertical one, by up to 1.32 eV in electronic energy, which a method's own lowest structures and states couldn't give. These are single points on ωB97X-D3(BJ)'s, so at least one of the two values is poor there."]}, "run_times": ["ωB97X-D3(BJ) relaxations of a neutral species, with its vibrations, and its single points in four functionals and with spin–orbit coupling, and its ions at that structure, its Hartree–Fock orbitals and its dipole in small fields, in PySCF (7 atoms): 2,045 s on 8 vCPUs (AMD EPYC).", "search over the ions' shapes, conformers and spins, with the learned potential OrbMol-v2, 2 runs (6 to 7 atoms): 35 to 42 s each on 4 vCPUs (AMD EPYC, Intel Xeon).", "ωB97X-D3(BJ) relaxations of a cation, with its vibrations, and its single points in four functionals and with spin–orbit coupling, in PySCF (7 atoms): 1,729 s on 8 vCPUs (Intel Xeon).", "ωB97X-D3(BJ) relaxations of an anion, with its vibrations, and its single points in four functionals and with spin–orbit coupling, in PySCF (7 atoms): 1,505 s on 8 vCPUs (Intel Xeon).", "ωB97X-D3(BJ) relaxations of a neutral species, with its vibrations, and its single points in four functionals and with spin–orbit coupling, and its ions at that structure, its Hartree–Fock orbitals and its dipole in small fields, in PySCF, 2 runs (1 to 6 atoms): 14 to 1,379 s each on 4 vCPUs (AMD EPYC).", "ωB97X-D3(BJ) relaxations of a cation, with its vibrations, and its single points in four functionals and with spin–orbit coupling, in PySCF, 2 runs (1 to 6 atoms): 10 to 1,403 s each on 4 vCPUs (AMD EPYC, Intel Xeon).", "ωB97X-D3(BJ) relaxations of an anion, with its vibrations, and its single points in four functionals and with spin–orbit coupling, in PySCF, 2 runs (1 to 6 atoms): 13 to 2,017 s each on 4 vCPUs (AMD EPYC, Intel Xeon)."]}